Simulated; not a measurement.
{"formula": "Li2PaS3", "space_group": "C2/m", "property": "refractive index and optical absorption", "method": {"name": "r²SCAN by independent particles, moved to HSE06's gap, without excitons, local fields, phonons or spin–orbit coupling", "program": "dft", "known_error": "We have no test on magnets, and in our tests on 54 other crystals with direct gaps over 1.2 eV, it missed the refractive index measured below the gap by 3% on average."}, "notes": ["Spin–orbit coupling, which is left out, splits a partly filled f shell, and may change the gap and this spectrum markedly.", "The onsets share the error of HSE06's gap. We have no test on such magnets, and in our tests on four magnetic dioxides of actinides HSE06 missed the measured gap by 0.3 eV on average.", "Coordinates of k are in the reciprocal axes of the conventional cell.", "The remaining notes are on the crystal's structure and ground state.", "Few compounds of Pa have been made, so a missing competing phase is likelier than usual.", "A partly filled 5f shell has several states in r²SCAN, and a calculation can end in one that is up to 0.1 eV per atom above the lowest, with another gap and another ranking of the magnetic orders.", "r²SCAN puts the filled 5f levels of protactinium too high and the empty ones too low, so the real gap may be much wider than r²SCAN's.", "With spin–orbit coupling a gap in r²SCAN is usually too narrow, so it needn't be nearer the real one than the gap without.", "r²SCAN can choose the wrong magnetic order, or give one to a crystal that really has none."], "caution": "Some of these results are doubtful; see the notes after them.", "values": {"refractive_index_at_long_wavelengths": 2.3, "electronic_permittivity": 5.3, "refractive_index_at_589_nm": 2.48, "refractive_index_at_589_nm_by_polarisation": {"at 39° from c": 2.33, "along b": 2.52, "at 19° from a": 2.57}, "birefringence_at_long_wavelengths": 0.102, "birefringence_at_589_nm": 0.237, "abbe_number": null, "onset_of_direct_absorption_at_1_per_μm_eV": 1.96, "onset_above_band_gap_eV": 0.03, "onset_of_direct_absorption_at_10_per_μm_eV": 4.43, "direct_absorption_at_589_nm_per_μm": 6.1, "efficiency_of_an_ideal_solar_cell_0.5_μm_thick_by_direct_absorption_percent": 20.5}, "structure": {"cell": {"a": 6.821, "b": 11.793, "c": 6.573, "beta": 110.36}, "sites": [["Li", "2a", 0, 0, 0], ["Li", "2d", 0, 0.5, 0.5], ["Li", "4g", 0, 0.3349, 0], ["Pa", "4h", 0, 0.1667, 0.5], ["S", "4i", 0.2443, 0, 0.7543], ["S", "8j", 0.2469, 0.1695, 0.2507]], "relaxed_in": "r²SCAN", "starting_structure": "a guess, made by putting other elements into another crystal's structure, and relaxing or resizing it with learned potentials"}, "ground_state": {"method": "r²SCAN", "program": "dft", "energy_above_hull_meV_per_atom": 0, "magnetic_order": "antiferromagnetic"}, "notes_on_the_results": {"notes": ["Every transition is moved up by 1.27 eV, which makes the least direct gap 1.93 eV, as in HSE06. That is also its band gap.", "The transition across r²SCAN's least direct gap, at the zone-boundary point k = (0, 1, 0), is weak: its Kane energy 2|p|²/m is 0.02 eV, as a mean over polarisations. No transition at that point up to 3.0 eV higher has a mean Kane energy of 1 eV.", "The polarisations' onsets lie close together: their spread, from where one reaches 1 per μm to where all do, is 0.03 eV.", "Up to 9 eV, the mean ε₂, smoothed by 0.1 eV, has peaks of 0.89 at 2.1 eV, 0.89 at 2.8 eV, 0.46 at 3.6 eV and 7.0 at 5.2 eV.", "Light of 589 nm lies above the direct gap, so the index there is the real part of a complex one, which we haven't tested and which can change fast with the wavelength. The mean index doesn't rise from 656 nm to 486, where it is 2.49 and 2.41, so it has no Abbe number.", "Sunlight (AM1.5G) offers 16.2 mA/cm² above the band gap of 1.93 eV, of which a film 500 nm thick on a mirror, with no reflection at its front, absorbs 13.7. With only the radiative loss of a perfect absorber with that gap, a film's efficiency would be 20.5%. That is as uncertain as the absorption near the edge.", "The shift exceeds the gap that it corrects, so the strength of the absorption near the edge is uncertain. Where that absorption is strong, the index is uncertain too, even at long wavelengths. In a magnet one shift for all transitions is crude, and those within an ion's own shell, which colour many such crystals, are missing. With Pa, spin–orbit coupling could lower the edge by anything from almost nothing to about 1.2 eV, and no value from this spectrum is corrected for that. If p, d or f levels of Pa form a band edge, spin–orbit coupling mixes them, which can brighten a weak or forbidden transition, though not one that parity forbids. r²SCAN misplaces the f levels of Pa, so the transitions from or to them are unreliable.", "The remaining notes are on the crystal's structure and ground state.", "The ground state's moments on protactinium are the spins alone, without the orbital moments that spin–orbit coupling brings. The real moments on protactinium, and their order, may be quite different, or they may vanish.", "Against the structure on which the magnetic orders were first compared, the lowest one's relaxation strains the crystal by up to 2.5% and shifts atoms by up to 0.06 Å."]}, "run_times": {"this_property": ["HSE06 single point with band energies, with its SCF unconverged, 2 runs (12 atoms, 30 k-points, bands at 4 k-points, spin-polarised): 35 s each on 16 vCPUs.", "PBEsol+U single point, 2 runs (12 atoms, 12 k-points, spin-polarised): 13 to 38 s each on 4 vCPUs (Intel Xeon).", "PBEsol+U search for the lowest filling of the orbitals (12 atoms, 12 k-points, spin-polarised, light settings): 91 s on 4 vCPUs (Intel Xeon).", "HSE06 single point with band energies (12 atoms, 30 k-points, bands at 4 k-points, spin-polarised): 2.9 min on 16 vCPUs (Intel Xeon).", "r²SCAN single point with independent-particle optics, 2 runs (12 atoms, 180 k-points, spin-polarised): 60 s (1 k-point for the optics, 42 empty bands) and 11 min (72 empty bands, k·p interpolation between the k-points) on 16 vCPUs (Intel Xeon).", "Together these used 4.5 vCPU-hours."]}}